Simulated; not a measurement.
{"property": "XPS core-level shifts at a defect", "host": "crystalline InGaZnO₄, with Ga and Zn ordered in rows", "formula": "InGaZnO4", "space_group": "P2/m", "defect": "Al on a site of Ga next to Al on a site of Ga", "symbol": "Al_Ga–Al_Ga(0)", "charge": 0, "series": ["Core-level shifts of Al in crystalline InGaZnO₄, with Ga and Zn ordered in rows", "Core-level shifts of the host's atoms around a guest on a site of Ga next to Al on a site of Ga in crystalline InGaZnO₄, with Ga and Zn ordered in rows"], "method": "Every value is calculated by DFT, and not measured, in the plane-wave PAW program VASP 6.6.1. The cell has 168 sites, on a lattice from r²SCAN in our DFT code, with one mean-value k-point, a cutoff of 410 eV, a finer grid for the density than usual and the PAW files Al_GW, Ga_d_GW, In_d, O and Zn. The start is the lowest state of this charge in an earlier search of many sites, shapes and spins, in r²SCAN and HSE06. Its relaxation is in the meta-GGA r²SCAN, as a closed shell. That state's bonds, charges and core levels are used to choose at most three atoms, within 5.5 Å of the defect. On that structure, r²SCAN, the screened hybrid HSE06 and the GGA PBEsol give each one's binding energy as the difference of two total energies (ΔSCF), without and with a whole core hole. Its electron leaves the cell, the valence electrons relax, and the atoms and the other core electrons are held. The hole has no spin, and there is no spin–orbit coupling. Such an energy holds a constant of the PAW file, so only its shift is given, from a reference in the same supercell. Our own code aligns each cell with the perfect one by its far atoms' core levels, and takes out the potential of a charged defect's images, as Kumagai and Oba's point charges (Phys. Rev. B 89, 195205) in the crystal's calculated static permittivity. Bader charges are from critic2, with the smooth valence density summed in the whole density's basins, so they can differ from all-electron ones. The warm-ups start from neutral atoms' density, which in a charged cell draws a harmless warning from VASP's mixer (BRMIX).", "definitions": "A positive shift is to a higher binding energy. It's that between two peaks of one sample, with one Fermi level, in the limit of few defects. A defect that moves the Fermi level also moves all the peaks together, which isn't counted. A charged defect's own potential is counted, with no screening by free carriers or by a nearby defect of the other sign. The initial-state part is from the Kohn–Sham core level in the ground state, and the screening part is the rest, which is negative where the electrons screen the hole better than at the reference. The final state is the one that an SCF with a closed shell reached, and there are no satellites, widths or intensities. Few atoms lie beside a dilute defect, so a shift doesn't show that its peak could be seen. A small v is a vacancy.", "lab_check": "This method missed its lab check, whose mark was a mean miss of 25%. On 36 shifts of a host's atom with one or two known bonds changed, r²SCAN's mean miss was 0.63 eV, or 56% of the measured shifts' mean size (59% in HSE06 and 52% in PBEsol). Of the 34 that were measured at 0.3 eV or more, it gave 33 the right sign and 1 almost no shift, but it gave the smaller shift of Si–H in silicon the wrong sign. All are lines of O, C, Si, Ge or As, so no metal's line was checked, and none was measured at a lone defect in a bulk crystal. They are of the same bond at a surface, at an interface or in a film, where its strain, screening and charge differ. Our shift was too large in 13 of the 14 where our defect was charged (mostly O–H), and too small in 15 of the 22 where it was neutral. On 6 shifts between two forms of a guest, mostly in heavily doped or implanted samples, r²SCAN's mean miss was 2.55 eV (89%), with every sign right. Most of that miss is from two shifts in SiO₂ between forms of opposite charge, which it made about 2.5 times too large.", "known_error": "In our tests in r²SCAN, a cell about twice as large moved 35 shifts at 16 charged defects by a mean 0.02 eV (1.5% of their mean size) and at most 0.08, and 12 shifts at 6 neutral ones by a mean 0.04 eV (6%) and at most 0.15, at a deep defect in silicon. A cutoff of 600 eV with harder PAW files for the light elements moved 20 shifts by a mean 0.01 eV (0.7%). Like atoms' core levels in the perfect cells differ by up to 0.04 eV, and mostly by under 0.01, so a shift of under 0.1 eV means little. Searching 61 defects again, with three times the random moves, found a lower state at 7 of their 183 stable charges (4%).", "notes": ["In our tests on a few gas molecules, the frozen core of this PAW file for Al put two Al 2p shifts a mean 0.15 eV (12%) off all-electron ΔSCF's in PySCF."], "lines": [{"line": "Al 2p", "atom": "Al1", "which": "the defect's own Al", "neighbours_in_r²SCAN": "5 O at 1.81 to 2.07 Å", "Bader_charge_in_r²SCAN_e": 2.5, "against": "the line of Al_Ga(0) in the same crystal", "shift_eV": {"r²SCAN": 0.05, "HSE06": 0.04, "PBEsol": 0.04}, "agreement_between_methods": "The three methods agree that it's within 0.1 eV of zero. They span 0.01 eV.", "parts_in_r²SCAN_eV": {"initial_state": 0.03, "screening": 0.02}, "alignment_and_images_included_in_r²SCAN_eV": 0.0, "reference_sites_in_r²SCAN": [{"neighbours": "5 O at 1.80 to 2.08 Å", "Bader_charge_e": 2.5}]}, {"line": "O 1s", "atom": "O5", "which": "the O whose bonds the defect changes most, or one of several such, which is on or near a site of its own, 1.8 Å from the nearest part of the defect", "neighbours_in_r²SCAN": "2 Al at 1.83 Å and 1 Zn at 2.02 Å", "Bader_charge_in_r²SCAN_e": -1.56, "against": "the line of O on the same kind of site in the perfect crystal", "shift_eV": {"r²SCAN": -0.05, "HSE06": -0.08, "PBEsol": -0.08}, "shift_from_the_mean_line_of_all_its_sites_eV": {"r²SCAN": 0.22, "HSE06": 0.19, "PBEsol": 0.18}, "agreement_between_methods": "The three methods agree that it's within 0.1 eV of zero. They span 0.03 eV.", "parts_in_r²SCAN_eV": {"initial_state": -0.45, "screening": 0.4}, "alignment_and_images_included_in_r²SCAN_eV": -0.01, "reference_sites_in_r²SCAN": [{"share": 0.25, "neighbours": "2 Ga at 1.88 to 2.15 Å and 2 Zn at 1.97 to 1.98 Å", "Bader_charge_e": -1.3, "shift_from_the_mean_eV": 0.07}, {"is_this_atom's": true, "share": 0.25, "neighbours": "2 Ga at 1.89 to 1.90 Å and 2 Zn at 1.99 to 2.34 Å", "Bader_charge_e": -1.3, "shift_from_the_mean_eV": 0.27}, {"share": 0.25, "neighbours": "1 Zn at 1.98 Å and 3 In at 2.15 to 2.17 Å", "Bader_charge_e": -1.28, "shift_from_the_mean_eV": -0.24}, {"share": 0.25, "neighbours": "1 Ga at 1.94 Å and 3 In at 2.21 to 2.23 Å", "Bader_charge_e": -1.3, "shift_from_the_mean_eV": -0.1}]}], "structure_in_r²SCAN": {"shape": "One Al lies on a 5-fold site of Ga, with 5 O at 1.81 to 2.07 Å. One Al lies on a 5-fold site of Ga, with 5 O at 1.81 to 2.07 Å. Those two atoms are 3.25 Å apart.", "largest_force_eV_per_Å": 0.03, "triplet_above_the_closed_shell_at_this_structure_and_k_point_eV": 2.62, "nearest_and_most_shifted_atoms": {"columns": "atom, x, y and z (Å from the defect's middle), Bader charge (e), and initial-state shift (eV; Al 2p, Ga 2p, O 1s and Zn 2p) from its own site in the perfect crystal, or for one of the defect's own atoms from its reference", "rows": ["Al1 -0.812 1.409 0.000 +2.50 +0.03", "Al2 0.813 -1.409 0.000 +2.50 +0.03", "O3 0.726 2.321 -0.254 -1.44 -0.28", "O4 2.372 -0.533 -0.251 -1.44 -0.28", "O5 -0.718 -0.413 -0.134 -1.56 -0.45", "O6 0.858 -3.232 -0.160 -1.43 -0.23", "O7 -2.368 2.361 -0.165 -1.43 -0.23", "O8 -0.825 1.428 1.883 -1.41 -0.23", "O9 0.824 -1.429 1.885 -1.41 -0.23", "O10 0.821 -1.410 -2.067 -1.37 +0.03", "O11 -0.811 1.419 -2.068 -1.37 +0.04", "Ga12 2.429 -0.495 -2.418 +1.92 +0.07", "Ga13 0.785 2.354 -2.419 +1.92 +0.07", "Zn14 -0.860 -0.491 -2.542 +1.32 +0.08", "Zn15 -2.496 2.342 -2.528 +1.33 +0.05", "Zn16 0.775 -3.332 -2.532 +1.33 +0.05", "O17 2.406 1.390 -2.206 -1.30 +0.09"]}, "references": {"Al_Ga(0)": "One Al lies on a 5-fold site of Ga, with 5 O at 1.80 to 2.08 Å."}, "primitive_cell_Å": ["6.6346 0.0248 0.0275", "-1.6479 2.8543 0.0000", "1.6985 0.9806 8.6074"], "supercell_matrix": [[-2, -3, 1], [0, 3, -1], [-1, -3, -1]], "nearest_image_Å": 13.2}, "run_times": ["r²SCAN relaxation in VASP, with core levels and a triplet's single point, 2 runs (168 atoms): 1,903 to 3,347 s each on 16 vCPUs (AMD EPYC).", "r²SCAN relaxation of the perfect cell in VASP, with core levels (168 atoms): 1,183 s on 16 vCPUs (AMD EPYC).", "r²SCAN single point in VASP, and its Bader charges in critic2, 3 runs (168 atoms): 760 to 1,783 s each on 16 vCPUs (AMD EPYC).", "r²SCAN single points without a core hole and with each, in VASP, from a semilocal warm-up, 3 runs (168 atoms): 2,369 to 2,516 s each on 16 vCPUs (AMD EPYC, Intel Xeon).", "HSE06 single point without a core hole, in VASP, from a semilocal warm-up, 3 runs (168 atoms): 3,684 to 4,202 s each on 16 vCPUs (AMD EPYC, Intel Xeon).", "HSE06 single point with a core hole, in VASP, from a semilocal warm-up, 7 runs (168 atoms): 2,747 to 4,553 s each on 16 vCPUs (AMD EPYC, Intel Xeon).", "PBEsol single points without a core hole and with each, in VASP, from a semilocal warm-up, 3 runs (168 atoms): 769 to 3,202 s each on 16 vCPUs (AMD EPYC).", "PBEsol single point without a core hole, in VASP, from a semilocal warm-up (168 atoms): 293 s on 16 vCPUs (AMD EPYC)."]}